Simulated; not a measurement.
{"formula": "AlMoSbO6", "space_group": "P-31c", "property": "magnetic ground state among collinear orders", "method": {"name": "r²SCAN", "program": "dft", "known_error": "On insulators without a U in our tests, it told rightly whether a magnet has a net moment or is an antiferromagnet in 124 of 135, missed measured ordered moments by 0.4 μB on average, and gave an order to 9 of 22 that really have none. Its competing phases and elements may have used any of our builds. Put on one zero, their energies agreed within 0.13 meV per atom in nine of ten, but about one magnetic run in fifty ended in another state."}, "notes": ["The moments are spins alone, and a site's is that within a sphere whose radius is about 0.4 of its atom's shortest bond. That holds only a third to three quarters of a 4d or 5d ion's spin.", "The values with spin–orbit coupling rest on a further run, with no atom moved and the spins started along c. All the others leave it out."], "caution": "Some of these results are doubtful; see the notes after them.", "values": {"magnetic_order": "antiferromagnetic", "kind_of_order_is_decided_in_this_method": true, "net_moment_μB_per_formula_unit": 0.0, "site_moments_μB": {"Mo": [1.12, -1.12]}, "with_spin_orbit": {"sizes_of_spin_moments_μB": {"Mo": 1.12}}, "without_it_on_the_same_k_points": {"sizes_of_spin_moments_μB": {"Mo": 1.12}}, "list_of_orders": [{"order": "the ground state's order (spins opposed in half of the Mo–Mo pairs at 4.43 Å and 2/3 at 4.97 Å)", "energy_meV_per_magnetic_atom": -27}, {"order": "spins opposed in all of the Mo–Mo pairs at 4.43 Å and 2/3 at 4.97 Å", "energy_meV_per_magnetic_atom": -24}, {"order": "spins opposed in none of the Mo–Mo pairs at 4.43 Å and 2/3 at 4.97 Å", "energy_meV_per_magnetic_atom": -24}, {"order": "spins opposed in all of the Mo–Mo pairs at 4.43 Å and none at 4.97 Å", "energy_meV_per_magnetic_atom": -14.9}, {"order": "parallel spins", "energy_meV_per_magnetic_atom": 0}]}, "structure": {"cell": {"a": 4.972, "c": 8.845}, "sites": [["Al", "2c", "1/3", "2/3", 0.25], ["Mo", "2b", 0, 0, 0], ["Sb", "2d", "2/3", "1/3", 0.25], ["O", "12i", 0.0131, 0.3458, 0.1324]], "relaxed_in": "r²SCAN", "starting_structure": "a calculated one from the Alexandria database"}, "ground_state": {"method": "r²SCAN", "program": "dft", "energy_above_hull_meV_per_atom": 127}, "notes_on_the_results": {"notes": ["By their coarse meshes of k-points, the list's energies can be several meV off.", "Spins are opposed in half of the Mo–Mo pairs at 4.42 Å and in 2/3 at 4.97 Å.", "This is the lowest state found from nine collinear starts. The list's distances and energies, per Mo, are from rougher runs with fewer k-points, on the structure relaxed from parallel spins. With the two compared states relaxed and with the full k-points, this state lies 27 meV per Mo below parallel spins. In rougher runs, whose k-points may differ, another magnetic order lies only 3.1 meV per Mo above the one that is given, and has a gap in r²SCAN that is about 0.3 eV narrower. The list leaves out further states, from −21 up.", "Without a U, the gap in r²SCAN of a compound with moments on an open d shell can be several times too narrow."]}}